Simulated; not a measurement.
{"material": "Rh(111) on K-ended KMgF₃(001) (cubic perovskite structure)", "family": "metal films on oxides and halides", "design": {"metal": "Rh(111)", "substrate": "KMgF3(001):K"}, "interface": "Rh(111) on K-ended KMgF₃(001) (cubic perovskite structure)", "metal_structure": "fcc", "model": "A clean film on a clean face, at 0 K. It is strained to a common cell with at least six of its atoms to a layer, and never to a smaller one or a multiple of that, even where the two lattices match, so it usually meets the face at many different sites. The work of adhesion is the work to part them, or twice the metal's surface energy if that is less. The contact angle follows from it by the Young–Dupré equation.", "method": "r²SCAN+rVV10 with PAW, in the DFT code. The learned potential PET-MAD searched for the face's reconstruction and the film's placing, and DFT relaxed the lowest that it found, with the ceramic's lower half held and the film's outer layers rigid. There is no dipole correction. The metal's surface energy is for the film's own strain, by r²SCAN+rVV10, with its own PAW datasets and a smooth cutoff centred on 450 eV. The crystal was strained in the plane as the film is, and its planes' spacing was relaxed. A slab of eight such planes, with one cell in the plane and so no room to reconstruct, was relaxed along its normal, and counted from that crystal. Left free, its planes had moved sideways by under 0.5 Å. With no strain that method gives 2.67 J/m², against 2.67 at 450 eV in the DFT code. Each material's crystal and the ceramic's surface energy were calculated once beforehand, and aren't among this design's timed runs. The crystals are from the DFT code, and a surface energy whose method isn't given above is from the DFT code.", "check_against_measurements": {"summary": "The work of adhesion was compared with published wetting, mostly read at second hand (Harding 1970, Ogino 1973, Li 1992, Gladkikh 2015, and others). Nearly all is of liquid drops, whose works were divided by 0.78, the median ratio of the liquids' measured tensions to the calculated surface energies. On 46 pairs, changes were 0.73 J/m² off, against 0.84 for predicting none, but changes of substrate alone were no better than predicting none, and Fe, Co and Ni on silica came out about 1 J/m² too low. So the least change is supported only for a change of metal. A single contact angle, fitted to all pairs, does better, at 0.60. Pairs that reacted in the laboratory were left out, though some are allowed here, such as Ti on MgO. The angle was not scored, and the height and the barrier are unchecked. Three pairs that were found later, on Y₂O₃ and BaTiO₃, were missed by 0.4 to 0.6 J/m², and leave those figures nearly as they are. Only 16 of the listed crystals were compared, so the rest are unchecked, as are films of Sb, Bi and compounds.", "properties": {"work of adhesion": {"bar": "missed, with an error in a change of 0.73 J/m² where at most 0.45 was allowed, and 73% of signs right where 80% were needed", "least_change_taken_as_resolved": "0.8 J/m²"}}, "failed": {"a work of adhesion's change between two substrates": "an error in a change of 0.68 J/m², against a bar of 0.45 and 0.60 for predicting no change"}}, "warnings": ["This face's ending names its highest atoms, or an ionic crystal's highest cation, which needn't make up its whole outer plane."], "caution": "Some of these results are doubtful; see the notes after them.", "work_of_adhesion_J_per_m2": 0.4, "work_to_part_J_per_m2": 0.4, "work_to_part_before_sides_relax_J_per_m2": 0.42, "work_to_part_by_PET_MAD_J_per_m2": 0.15, "given_back_as_sides_relax_J_per_m2": {"film": 0.01, "ceramic": 0.01}, "contact_angle_degrees": 148, "metal_surface_energy_J_per_m2": 2.65, "ceramic_surface_energy_mean_of_both_faces_J_per_m2": 0.71, "first_layer_above_highest_ceramic_atom_angstrom": 2.89, "first_layer_to_nearest_ceramic_atom": {"Rh–K": {"least_angstrom": 3.12, "mean_angstrom": 3.46, "film_atoms": 12, "film_atoms_near_the_least": 6, "near_means_within_angstrom": 0.35}, "Rh–F": {"least_angstrom": 2.84, "mean_angstrom": 3.32, "film_atoms": 12, "film_atoms_near_the_least": 2, "near_means_within_angstrom": 0.35}, "Rh–Mg": {"least_angstrom": 4.84, "mean_angstrom": 5.15, "film_atoms": 12, "film_atoms_near_the_least": 8, "near_means_within_angstrom": 0.35}}, "in_the_top_angstrom_of_a_cell_of_the_bare_face": "1 F and 1 K", "area_angstrom2": 78.5, "film_principal_strains": [0.0459, 0.0064], "angle_as_laid_between_film_shortest_in_plane_bond_and_face_shortest_repeat_degrees": 14.0, "k_mesh": [5, 2, 1], "electron_barrier_with_HSE06_edges_eV": 5.38, "ceramic_HSE06_gap_on_its_mesh_eV": 9.71, "barrier_range_over_the_middle_atoms_eV": 0.11, "barrier_definition": "The bulk's HSE06 conduction edge, lined up on the electrostatic potential at the slab's middle atoms, less the slab's r²SCAN+rVV10 Fermi level. The range is the span of those atoms' line-ups. That span is between single sites of a thin, relaxed slab, and isn't the mean's error. In 173 test designs the innermost atoms alone moved the mean by at most about 0.25 eV.", "crystals": ["KMgF₃ is indexed in Pm-3m, with a = 3.962 Å, as DFT relaxed it. It started from the Crystallography Open Database's entry 9006966, which PET-MAD relaxed first."], "structure_relaxed_by_PET_MAD": {"cell_angstrom": [[3.962, 3.962, 0.0], [-11.886, 7.924, 0.0], [0.0, 0.0, 30.556]], "elements": ["K", "K", "K", "K", "K", "F", "F", "F", "F", "F", "Mg", "Mg", "Mg", "Mg", "Mg", "F", "F", "F", "F", "F", "F", "F", "F", "F", "F", "K", "K", "K", "K", "K", "F", "F", "F", "F", "F", "Mg", "Mg", "Mg", "Mg", "Mg", "F", "F", "F", "F", "F", "F", "F", "F", "F", "F", "K", "K", "K", "K", "K", "F", "F", "F", "F", "F", "Mg", "Mg", "Mg", "Mg", "Mg", "F", "F", "F", "F", "F", "F", "F", "F", "F", "F", "Rh", "Rh", "Rh", "Rh", "Rh", "Rh", "Rh", "Rh", "Rh", "Rh", "Rh", "Rh", "Rh", "Rh", "Rh", "Rh", "Rh", "Rh", "Rh", "Rh", "Rh", "Rh", "Rh", "Rh", "Rh", "Rh", "Rh", "Rh", "Rh", "Rh", "Rh", "Rh", "Rh", "Rh", "Rh", "Rh", "Rh", "Rh", "Rh", "Rh", "Rh", "Rh", "Rh", "Rh", "Rh", "Rh", "Rh", "Rh"], "positions_angstrom": [[-7.912, 7.913, 15.456], [-3.957, 3.958, 15.438], [-3.949, 7.913, 15.443], [-11.878, 7.916, 15.436], [0.011, 3.951, 15.444], [-5.925, 5.931, 15.506], [-1.965, 1.972, 15.516], [-1.987, 5.955, 15.501], [-5.944, 9.912, 15.529], [1.991, 1.977, 15.506], [-5.937, 5.94, 13.529], [-1.975, 1.978, 13.533], [-1.976, 5.941, 13.526], [-5.938, 9.902, 13.539], [1.988, 1.976, 13.53], [-7.92, 5.939, 13.509], [0.007, 5.938, 13.502], [-3.957, 5.939, 13.484], [-7.917, 9.9, 13.498], [0.006, 1.976, 13.494], [-5.938, 7.922, 13.51], [-1.975, 3.958, 13.504], [-1.976, 7.922, 13.486], [-9.899, 7.919, 13.499], [1.987, 3.958, 13.496], [-7.921, 7.922, 11.533], [-3.956, 3.957, 11.531], [-3.961, 7.924, 11.532], [0.004, -0.004, 11.534], [0.005, 3.958, 11.532], [-5.948, 5.948, 11.518], [-1.981, 1.981, 11.519], [-1.973, 5.936, 11.517], [-5.938, 9.901, 11.522], [1.985, 1.978, 11.519], [-5.943, 5.943, 9.528], [-1.981, 1.981, 9.528], [-1.981, 5.943, 9.528], [-5.943, 9.905, 9.528], [1.981, 1.981, 9.528], [-7.924, 5.943, 9.528], [0.0, 5.943, 9.528], [-3.962, 5.943, 9.528], [-7.924, 9.905, 9.528], [0.0, 1.981, 9.528], [-5.943, 7.924, 9.528], [-1.981, 3.962, 9.528], [-5.943, 3.962, 9.528], [-9.905, 7.924, 9.528], [1.981, 3.962, 9.528], [-7.924, 7.924, 7.5], [-3.962, 3.962, 7.5], [-3.962, 7.924, 7.5], [0.0, 0.0, 7.5], [0.0, 3.962, 7.5], [-5.943, 5.943, 7.549], [-1.981, 1.981, 7.549], [-1.981, 5.943, 7.549], [-5.943, 9.905, 7.549], [-9.905, 9.905, 7.549], [-5.943, 5.943, 5.614], [-1.981, 1.981, 5.614], [-1.981, 5.943, 5.614], [-5.943, 9.905, 5.614], [-9.905, 9.905, 5.614], [-7.924, 5.943, 5.5], [0.0, 5.943, 5.5], [-3.962, 5.943, 5.5], [-7.924, 9.905, 5.5], [0.0, 1.981, 5.5], [-5.943, 7.924, 5.5], [-1.981, 3.962, 5.5], [-5.943, 3.962, 5.5], [-9.905, 7.924, 5.5], [1.981, 3.962, 5.5], [-0.261, 6.213, 18.636], [-7.514, 15.463, 18.664], [-2.886, 6.872, 18.63], [1.735, 8.209, 18.635], [-9.507, 13.492, 18.591], [-6.194, 10.18, 18.577], [-1.58, 11.504, 18.633], [-0.921, 8.869, 18.633], [-8.853, 10.837, 18.629], [-4.217, 12.166, 18.663], [-3.556, 9.528, 18.633], [-6.85, 12.84, 18.628], [0.2, 7.748, 20.731], [-11.016, 13.034, 20.741], [-2.442, 8.401, 20.74], [-1.775, 5.76, 20.746], [-9.049, 15.001, 20.74], [-5.751, 11.696, 20.735], [-5.08, 9.065, 20.722], [-0.454, 10.389, 20.74], [-8.384, 12.369, 20.712], [-7.71, 9.736, 20.736], [-3.099, 11.046, 20.75], [-6.397, 14.344, 20.755], [0.662, 9.268, 22.869], [1.322, 6.626, 22.869], [-1.979, 9.928, 22.869], [-1.319, 7.286, 22.869], [-0.659, 4.645, 22.869], [-5.281, 13.23, 22.869], [-4.621, 10.588, 22.869], [-3.96, 7.947, 22.869], [-7.922, 13.89, 22.869], [-7.262, 11.248, 22.869], [-6.602, 8.607, 22.869], [-9.904, 11.909, 22.869], [-0.218, 6.186, 25.056], [-7.482, 15.431, 25.056], [-2.86, 6.846, 25.056], [1.763, 8.167, 25.056], [-9.463, 13.45, 25.056], [-6.162, 10.148, 25.056], [-1.539, 11.469, 25.056], [-0.879, 8.827, 25.056], [-8.803, 10.808, 25.056], [-4.18, 12.129, 25.056], [-3.52, 9.488, 25.056], [-6.822, 12.789, 25.056]]}, "structure_relaxed_by_DFT": {"cell_angstrom": [[3.962, 3.962, 0.0], [-11.886, 7.924, 0.0], [0.0, 0.0, 30.556]], "elements": ["K", "K", "K", "K", "K", "F", "F", "F", "F", "F", "Mg", "Mg", "Mg", "Mg", "Mg", "F", "F", "F", "F", "F", "F", "F", "F", "F", "F", "K", "K", "K", "K", "K", "F", "F", "F", "F", "F", "Mg", "Mg", "Mg", "Mg", "Mg", "F", "F", "F", "F", "F", "F", "F", "F", "F", "F", "K", "K", "K", "K", "K", "F", "F", "F", "F", "F", "Mg", "Mg", "Mg", "Mg", "Mg", "F", "F", "F", "F", "F", "F", "F", "F", "F", "F", "Rh", "Rh", "Rh", "Rh", "Rh", "Rh", "Rh", "Rh", "Rh", "Rh", "Rh", "Rh", "Rh", "Rh", "Rh", "Rh", "Rh", "Rh", "Rh", "Rh", "Rh", "Rh", "Rh", "Rh", "Rh", "Rh", "Rh", "Rh", "Rh", "Rh", "Rh", "Rh", "Rh", "Rh", "Rh", "Rh", "Rh", "Rh", "Rh", "Rh", "Rh", "Rh", "Rh", "Rh", "Rh", "Rh", "Rh", "Rh"], "positions_angstrom": [[-7.926, 7.926, 15.351], [-3.967, 3.967, 15.347], [-3.958, 7.92, 15.346], [-11.887, 7.925, 15.348], [0.002, 3.96, 15.351], [-5.938, 5.937, 15.468], [-1.95, 1.952, 15.515], [-1.995, 5.956, 15.47], [-5.966, 9.93, 15.524], [1.981, 1.978, 15.472], [-5.945, 5.944, 13.498], [-1.977, 1.977, 13.512], [-1.981, 5.943, 13.499], [-5.947, 9.909, 13.514], [1.981, 1.98, 13.501], [-7.931, 5.945, 13.485], [0.005, 5.942, 13.488], [-3.963, 5.943, 13.457], [-7.923, 9.905, 13.474], [-0.0, 1.981, 13.469], [-5.945, 7.931, 13.486], [-1.98, 3.957, 13.487], [-1.981, 7.925, 13.457], [-9.905, 7.923, 13.472], [1.981, 3.962, 13.47], [-7.925, 7.925, 11.493], [-3.96, 3.96, 11.493], [-3.964, 7.926, 11.493], [0.0, -0.0, 11.492], [0.001, 3.961, 11.494], [-5.951, 5.951, 11.509], [-1.983, 1.983, 11.513], [-1.974, 5.936, 11.509], [-5.942, 9.904, 11.514], [1.982, 1.98, 11.509], [-5.943, 5.943, 9.528], [-1.981, 1.981, 9.528], [-1.981, 5.943, 9.528], [-5.943, 9.905, 9.528], [1.981, 1.981, 9.528], [-7.924, 5.943, 9.528], [0.0, 5.943, 9.528], [-3.962, 5.943, 9.528], [-7.924, 9.905, 9.528], [0.0, 1.981, 9.528], [-5.943, 7.924, 9.528], [-1.981, 3.962, 9.528], [-5.943, 3.962, 9.528], [-9.905, 7.924, 9.528], [1.981, 3.962, 9.528], [-7.924, 7.924, 7.5], [-3.962, 3.962, 7.5], [-3.962, 7.924, 7.5], [0.0, 0.0, 7.5], [0.0, 3.962, 7.5], [-5.943, 5.943, 7.549], [-1.981, 1.981, 7.549], [-1.981, 5.943, 7.549], [-5.943, 9.905, 7.549], [-9.905, 9.905, 7.549], [-5.943, 5.943, 5.614], [-1.981, 1.981, 5.614], [-1.981, 5.943, 5.614], [-5.943, 9.905, 5.614], [-9.905, 9.905, 5.614], [-7.924, 5.943, 5.5], [0.0, 5.943, 5.5], [-3.962, 5.943, 5.5], [-7.924, 9.905, 5.5], [0.0, 1.981, 5.5], [-5.943, 7.924, 5.5], [-1.981, 3.962, 5.5], [-5.943, 3.962, 5.5], [-9.905, 7.924, 5.5], [1.981, 3.962, 5.5], [-0.263, 6.214, 18.423], [-7.511, 15.461, 18.448], [-2.88, 6.868, 18.415], [1.735, 8.214, 18.421], [-9.51, 13.498, 18.351], [-6.185, 10.173, 18.344], [-1.584, 11.492, 18.42], [-0.925, 8.876, 18.421], [-8.857, 10.824, 18.41], [-4.216, 12.167, 18.449], [-3.541, 9.533, 18.42], [-6.835, 12.846, 18.408], [0.199, 7.749, 20.53], [-11.014, 13.034, 20.535], [-2.444, 8.399, 20.539], [-1.774, 5.76, 20.55], [-9.049, 15.0, 20.534], [-5.754, 11.693, 20.528], [-5.08, 9.066, 20.52], [-0.451, 10.392, 20.54], [-8.386, 12.372, 20.503], [-7.708, 9.739, 20.529], [-3.1, 11.048, 20.551], [-6.398, 14.345, 20.555], [0.661, 9.27, 22.64], [1.322, 6.629, 22.64], [-1.98, 9.931, 22.64], [-1.32, 7.289, 22.64], [-0.659, 4.648, 22.64], [-5.282, 13.233, 22.64], [-4.622, 10.591, 22.64], [-3.961, 7.95, 22.64], [-7.923, 13.893, 22.64], [-7.263, 11.252, 22.64], [-6.603, 8.61, 22.64], [-9.904, 11.912, 22.64], [-0.219, 6.189, 24.827], [-7.483, 15.434, 24.827], [-2.861, 6.849, 24.827], [1.762, 8.17, 24.827], [-9.464, 13.453, 24.827], [-6.162, 10.151, 24.827], [-1.54, 11.472, 24.827], [-0.88, 8.83, 24.827], [-8.804, 10.811, 24.827], [-4.181, 12.132, 24.827], [-3.521, 9.491, 24.827], [-6.823, 12.792, 24.827]]}, "notes_on_the_results": {"warnings": ["To fit the cell, the film's area is enlarged by over 5%. The metal's surface energy is that strained film's. The comparison with measurements used unstrained ones, so it doesn't test this one.", "The work to part, the contact angle and any cap on the work of adhesion are the strained film's too. A thick film or a drop would shed the strain, and its values would need a less strained cell."]}, "run_times": ["search of a film's placings with PET-MAD (123 atoms): 71 s on 16 vCPUs (Intel Xeon).", "r²SCAN+rVV10 relaxation of a slab, 5 runs (48 to 123 atoms): 62 to 219 s each on 16 vCPUs (AMD EPYC, Intel Xeon).", "r²SCAN+rVV10 relaxation of a joined cell (123 atoms): 597 s on 16 vCPUs (Intel Xeon).", "r²SCAN+rVV10 relaxation of a bare slab, 2 runs (75 atoms): 104 to 173 s each on 16 vCPUs (Intel Xeon).", "r²SCAN+rVV10 relaxation of a bare film in the DFT code, 2 runs (48 atoms): 140 to 161 s each on 16 vCPUs (AMD EPYC, Intel Xeon).", "r²SCAN+rVV10 single point of a crystal (5 atoms): 4 s on 16 vCPUs (AMD EPYC).", "HSE06 single point of a crystal (5 atoms): 10 s on 16 vCPUs (AMD EPYC).", "r²SCAN+rVV10 single point of a joined cell (123 atoms): 83 s on 16 vCPUs (AMD EPYC).", "r²SCAN+rVV10 relaxation of a metal's crystal and slab, 4 runs (8 atoms): 24 to 64 s each on 16 vCPUs (AMD EPYC, Intel Xeon)."]}